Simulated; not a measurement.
{"formula": "Mo0.25W0.75O3", "space_group": "P2_1/c", "property": "random alloy", "of": {"alloy": "Mo1-xWxO3", "x": 0.75}, "method": {"name": "r²SCAN on a special quasirandom cell of 128 atoms, at 0 K and without the entropy of mixing; the gap is HSE06's without spin–orbit coupling, self-consistent on one k-point, plus what a dense mesh adds in the end members, and with degenerate band edges averaged", "program": "The DFT code, and icet 4.0 for the arrangement", "known_error": "In our tests on 25 oxides of early transition metals to which it gave 2 to 4 eV, HSE06 missed the measured gap, mostly an edge of absorption, by 0.4 eV on average, and was usually too wide; in 15 alloys, mostly of tetrahedral semiconductors, its bowing was 0.2 eV off on average."}, "notes": ["Mo is spread evenly over 2 kinds of site, though real atoms may prefer one.", "The formation energy is relative to bcc W, bcc Mo and O₂ molecules.", "Our list of phases has no other structure of this formula, so none was compared."], "structure": {"cell": {"a": 7.327, "b": 7.546, "c": 10.59, "beta": 132.99}, "sites": [[{"Mo": 0.25, "W": 0.75}, "4e", 0.0386, 0.0313, 0.2827], [{"Mo": 0.25, "W": 0.75}, "4e", 0.4698, 0.5258, 0.7144], ["O", "4e", 0.0231, 0.2406, 0.734], ["O", "4e", 0.2111, 0.0126, 0.9956], ["O", "4e", 0.2206, 0.0382, 0.5053], ["O", "4e", 0.2812, 0.5343, 0.2819], ["O", "4e", 0.2839, 0.5339, 0.784], ["O", "4e", 0.5, 0.7406, 0.2178]], "relaxed_in": "r²SCAN", "starting_structure": "one between the relaxed MoO3 and WO3, both begun in the structure of MoO3, which is a calculated one from the Materials Project"}, "values": {"band_gap_eV": 2.86, "band_gap_with_spin_orbit_eV": 2.78, "gap_type": "direct", "valence_top_at": "Γ", "conduction_bottom_at": "Γ", "bowing_at_this_x_eV": 0.23, "bowing_with_spin_orbit_eV": 0.29, "end_members_gaps_in_this_structure_eV": {"MoO3": 2.83, "WO3": 2.93}, "mixing_energy_meV_per_atom": 2.6, "interaction_parameter_eV_per_shared_site": 0.054, "formation_energy_eV_per_atom": -2.25, "density_g_per_cm3": 6.51, "volume_Å3_per_atom": 13.38, "volume_above_vegards_law_percent": -0.2}, "ground_state": {"method": "r²SCAN", "program": "dft", "energy_above_hull_meV_per_atom": 3}, "notes_on_the_results": {"notes": ["The gap with spin–orbit coupling is HSE06's, less the 0.08 eV that the coupling takes from r²SCAN's gap in this cell.", "The structure is the supercell's average, in MoO3's symmetry, and the atoms lie up to 0.07 Å from its sites. A learned potential took the relaxation's first steps, and DFT finished it.", "The MoO₃ on the hull lies 28 meV per atom below a measured form, which is in space group Pnma (COD 9014987)."]}, "run_times": {"this_property": ["The learned potential PET-MAD, first guess at the structure, which DFT may not use, 2 runs (32 atoms): 16 to 29 s each on 4 vCPUs.", "r²SCAN single point, 5 runs (32 atoms): from 6 s (24 k-points, spin-polarised) to 13 s (3×3×3 k-mesh, spin-polarised) on 16 vCPUs (AMD EPYC), summing to 46 s.", "r²SCAN single point, 3 runs (32 atoms): from 21 s (32 k-points) to 59 s (96 k-points) on 4 vCPUs, summing to 1.7 min.", "r²SCAN relaxation (32 atoms, 3×3×3 k-mesh, 11 steps): 51 s on 4 vCPUs (Intel Xeon Platinum 8488C).", "r²SCAN relaxation, 4 runs: from 6 s (32 atoms, 3×3×3 k-mesh, 3 steps) to 3.0 min (128 atoms, 2×2×2 k-mesh, 10 steps) on 16 vCPUs (AMD EPYC), summing to 3.6 min.", "r²SCAN single point with band energies, 4 runs: from 8 s (32 atoms, 3×3×3 k-mesh, bands at 5 k-points) to 18 s (128 atoms, 1 k-point, bands at 1 k-point) on 16 vCPUs (AMD EPYC), summing to 52 s.", "r²SCAN single point with band energies, 3 runs (32 atoms): from 10 s (4 k-points, bands at 1 k-point) to 16 s (24 k-points, bands at 5 k-points) on 4 vCPUs (AMD EPYC), summing to 38 s.", "The learned potential PET-MAD, relaxations of the shaken end members, with the choice of their supercell (128 atoms): 72 s on 4 vCPUs (AMD EPYC).", "HSE06 single point with band energies, 4 runs (32 atoms, bands at 1 k-point): from 33 s (3×3×3 k-mesh) to 1.8 min (4 k-points) on 16 vCPUs, summing to 3.9 min.", "icet and the learned potential PET-MAD, search for a special quasirandom structure, and its relaxation to start DFT from (128 atoms): 1.9 min on 4 vCPUs (AMD EPYC).", "r²SCAN+SOC single point with band energies, 3 runs (bands at 1 k-point): from 9 s (32 atoms, 4 k-points) to 68 s (128 atoms, 1 k-point) on 16 vCPUs (AMD EPYC), summing to 87 s.", "HSE06 single point with unfolded bands (128 atoms, 1 k-point, bands at 1 k-point): 16 min on 16 vCPUs (AMD EPYC).", "Together these used 7.7 vCPU-hours.", "Its runs, timed or not, include those on its pure end members."]}}